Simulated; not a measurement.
{"formula": "C12H16N2O4S2", "space_group": "P2_1", "property": "effective masses", "method": {"name": "r²SCAN+rVV10 without spin–orbit coupling or phonons, as the bare bands' conductivity masses, averaged over each edge's carriers at 300 K", "program": "The DFT code and BoltzTraP2 26.3.1"}, "notes": ["A carrier's mass is the harmonic mean over directions.", "The distance to the next band is the least at one k-point, among the states within 0.1 eV of the edge.", "A density-of-states mass gives the effective density of states at 300 K, and can lie under the conductivity mass where a band isn't parabolic.", "Values are capped at 50 mₑ. A heavier mass is only rough, and the interpolation's noise can make it far too light.", "Coordinates of k are in the reciprocal axes of the conventional cell.", "The remaining notes are on the crystal's structure and ground state.", "In a crystal of molecules, the gap in r²SCAN+rVV10 was typically 35 to 45% narrower than by G₀W₀ in our tests."], "caution": "Some of these results are doubtful; see the notes after them.", "structure": {"cell": {"a": 9.927, "b": 5.481, "c": 13.647, "beta": 112.06}, "sites": [["C", "2a", 0.0191, 0, 0.3814], ["C", "2a", 0.0165, 0.219, 0.3291], ["C", "2a", 0.1039, 0.8702, 0.698], ["C", "2a", 0.0996, 0.4337, 0.5936], ["C", "2a", 0.1519, 0.395, 0.9031], ["C", "2a", 0.2198, 0.5858, 0.6198], ["C", "2a", 0.2223, 0.8065, 0.6715], ["C", "2a", 0.2978, 0.1558, 0.1867], ["C", "2a", 0.3054, 0.9669, 0.269], ["C", "2a", 0.3446, 0.9822, 0.6999], ["C", "2a", 0.3702, 0.7153, 0.9878], ["C", "2a", 0.4547, 0.6203, 0.3536], ["H", "2a", 0.0395, 0.3443, 0.8876], ["H", "2a", 0.1073, 0.2741, 0.3089], ["H", "2a", 0.1126, 0.8796, 0.4019], ["H", "2a", 0.107, 1.0405, 0.7388], ["H", "2a", 0.0983, 0.2624, 0.5539], ["H", "2a", 0.1747, 0.3952, 0.8309], ["H", "2a", 0.1804, 0.4394, 0.1179], ["H", "2a", 0.227, 0.2743, 0.962], ["H", "2a", 0.202, 0.8695, 0.2451], ["H", "2a", 0.3128, 0.5278, 0.6025], ["H", "2a", 0.3204, 0.0633, 0.343], ["H", "2a", 0.3911, 0.7068, 0.9149], ["H", "2a", 0.4063, 0.8895, 0.0273], ["H", "2a", 0.4006, 0.8537, 0.5765], ["H", "2a", 0.4218, 0.5652, 0.0412], ["H", "2a", 0.4847, 0.8185, 0.2388], ["O", "2a", 0.1595, 0.6821, 0.0612], ["O", "2a", 0.1804, 0.2897, 0.1632], ["O", "2a", 0.3676, 0.1298, 0.772], ["O", "2a", 0.3916, 0.1818, 0.1499], ["N", "2a", 0.4239, 0.8018, 0.2845], ["N", "2a", 0.4265, 0.9754, 0.6373], ["S", "2a", 0.1781, 0.699, 0.9555], ["S", "2a", 0.3586, 0.5567, 0.4288]], "relaxed_in": "r²SCAN+rVV10", "starting_structure": "a measured one from the Crystallography Open Database"}, "values": {"electron_mass_mₑ": 20, "electron_masses_by_direction_mₑ": {"along b": 9.9, "at 2° from a": 23, "at 2° from the normal to the ab plane": "over 50"}, "electron_density_of_states_mass_mₑ": 9.1, "effective_density_of_conduction_states_at_300_K_per_cm3": 6.8e+20, "conduction_bottom_at": "Γ", "distance_to_the_next_conduction_band_eV": 0.02, "hole_mass_mₑ": 45, "hole_masses_by_direction_mₑ": {"along b": 16, "along a": "over 50", "normal to the ab plane": "over 50"}, "hole_density_of_states_mass_mₑ": 20, "effective_density_of_valence_states_at_300_K_per_cm3": 2.3e+21, "valence_top_at": "near k = (0.28, 0.37, 0.06)", "distance_to_the_next_valence_band_eV": 0.0}, "ground_state": {"method": "r²SCAN+rVV10", "program": "dft", "energy_above_hull_meV_per_atom": 178, "magnetic_order": "none"}, "notes_on_the_results": {"notes": ["Electrons, whose edge lies at Γ: 9.86 mₑ along b, 23.2 at 2° from a and 300 at 2° from the normal to the ab plane, with a harmonic mean of 20.3. Their density-of-states mass, with all bands and valleys, is 9.05 mₑ. At the edge's own wavevector, the next band lies 0.14 eV higher. Among the states within 0.1 eV of the edge, that vertical distance falls to about 0.02 eV.", "Holes, whose edge lies at a point near k = (0.28, 0.37, 0.06): 15.7 mₑ along b, over 520 along a and over 520 normal to the ab plane, with a harmonic mean of 45.5. Their density-of-states mass, with all bands and valleys, is 20.3 mₑ. At the edge's own wavevector, the next band lies 0.03 eV lower. Among the states within 0.1 eV of the edge, that vertical distance falls to zero.", "HSE06 puts the valence top near k = (0.33, 0.33, −0.67), so the holes' masses may differ from these.", "A check of the slopes at some points suggests that the interpolation makes the holes about 10% too light.", "The remaining notes are on the crystal's structure and ground state.", "Its volume ends 8% smaller than in the measured structure from which it began. The calculation leaves out thermal and zero-point expansion."], "on_the_method": {"known_error": "We have no test on crystals of molecules or on bands as narrow as its electrons' and holes', whose masses depend strongly on the functional, and whose real carriers often hop as small polarons."}}, "run_times": {"this_property": ["r²SCAN+rVV10 single point with band energies, 5 runs (72 atoms, 18 k-points): from 15 s (bands at 1 k-point) to 5.5 min (bands at 320 k-points) on 16 vCPUs (Intel Xeon), summing to 13 min.", "BoltzTraP2, band interpolation and Boltzmann transport (72 atoms, 6 bands, 44 irreducible k-points): 3 s on 4 vCPUs (AMD EPYC).", "Together these used 3.4 vCPU-hours."]}}